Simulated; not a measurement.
{"formula": "VTe2", "space_group": "C2/m", "property": "magnetic ordering temperature, exchange couplings and magnons", "method": {"name": "r²SCAN linear response, with a classical Monte Carlo", "program": "The DFT code and UppASD 6.0.2"}, "notes": ["These values belong to the calculated collinear order, which may well not be the real one, and another order would have others.", "The spins are turned slightly, with all the electrons free to relax, and the energy is mapped on E = −Σ J e·e over pairs of unit vectors, so a positive J favours parallel spins.", "The Curie–Weiss temperature is much rougher than an ordering temperature, and can have the wrong sign where couplings compete.", "A coupling's neighbours are the number of such pairs that an atom of its first site has, on average.", "An element's sites are numbered as they come in the structure.", "The values leave out spin–orbit coupling.", "The remaining notes are on the crystal's structure and ground state.", "A crystal with this formula and space group has been made, but this one began from another, predicted structure, and needn't have the same arrangement of atoms.", "r²SCAN+rVV10 can give a metal moments that are too large, or that the real one lacks, and can choose the wrong order.", "r²SCAN's large moments on V made several metals' volumes over 5% too large in our tests."], "caution": "Some of these results are doubtful; see the notes after them.", "values": {"curie_temperature_K": 287, "mean_field_temperature_K": 566, "curie_weiss_temperature_K": 566, "model_keeps_the_order": true, "magnon_bandwidth_meV": 407, "mean_spins_with_what_they_induce_μB": {"V": 1.42}, "chief_couplings": [{"pair": "V–V", "distance_Å": 3.38, "neighbours": 2, "J_meV": 42.1}, {"pair": "V–V", "distance_Å": 3.63, "neighbours": 2, "J_meV": 1.3}, {"pair": "V–V", "distance_Å": 4.2, "neighbours": 2, "J_meV": 22.2}, {"pair": "V–V", "distance_Å": 6.14, "neighbours": 2, "J_meV": 4.2}, {"pair": "V–V", "distance_Å": 6.55, "neighbours": 1, "J_meV": 4.0}, {"pair": "V–V", "distance_Å": 7.55, "neighbours": 4, "J_meV": 2.2}, {"pair": "V–V", "distance_Å": 7.55, "neighbours": 4, "J_meV": -0.6}, {"pair": "V–V", "distance_Å": 10.93, "neighbours": 2, "J_meV": 2.3}]}, "structure": {"cell": {"a": 14.318, "b": 3.63, "c": 6.629, "beta": 115.93}, "sites": [["V", "4i", 0.2459, 0, 0.2815], ["Te", "4i", 0.1384, 0, 0.8185], ["Te", "4i", 0.3906, 0, 0.707]], "relaxed_in": "r²SCAN+rVV10", "starting_structure": "a calculated one from the Alexandria database"}, "ground_state": {"method": "r²SCAN+rVV10", "program": "dft", "energy_above_hull_meV_per_atom": 85, "magnetic_order": "ferromagnetic", "kind_of_order_is_decided_in_this_method": false}, "notes_on_the_results": {"notes": ["In this calculation it is a metal. The moments on Te1 (0.12 μB) and Te2 (0.14 μB) count as induced, and not as spins. Induced moments are by Hirshfeld's partitioning.", "All of one atom's couplings add up to: V +146 meV. The model fades them out between 12 and 24 Å, and each sum is of the faded ones, though the chief couplings are given whole.", "This order isn't quite stable in the model, but cooling it in UppASD finds nothing that is lower by a thousandth of its energy.", "In one direction its order has next to no stiffness, since its layers or chains are hardly coupled or since couplings cancel, and a lone layer or chain of such spins never quite orders. So the Monte Carlo's figure is only an estimate: the temperature at which the order spreads across the finite sample that was simulated, or across one of its layers. Whether and where the real crystal orders would depend on its anisotropy and on quantum fluctuations, which are left out.", "The magnons are from linear spin-wave theory without anisotropy, and some spins twist almost freely, at least in one direction, so no stiffness is given for the long waves. The higher magnons would be broadened by the electrons' spin flips.", "The response is on a k-mesh of 640 points, with a smearing of 0.1 eV.", "A metal's distant couplings converge slowly. In our test on 142 metals of up to 16 atoms, by the force theorem, a k-mesh 1.5 times as fine, with the couplings faded out by 36 Å, changed the mean-field temperature by a median 1%. It changed those stiffnesses and magnon speeds that we would give as values by a median 3%, and one in ten by over 14%, and it reversed the order's stability against small turns in 9 of the metals.", "The remaining notes are on the crystal's structure and ground state.", "The crystal lies 85 meV per atom above another structure of this formula, one built by analogy with a form of MnTe₂, in space group Pa-3.", "The magnetic order is undecided, since the lowest states are too close to rank with confidence."]}, "run_times": {"this_property": ["r²SCAN single point (6 atoms, 108 k-points, spin-polarised, light settings): 8 s on 4 vCPUs (AMD EPYC).", "r²SCAN single point with exchange couplings (6 atoms, 640 k-points, spin-polarised): 3.2 min on 8 vCPUs (Intel Xeon).", "UppASD, classical Heisenberg Monte Carlo temperature scan with the model's ground state and spin waves (2 spins and 758 couplings per cell, supercells of some thousands of spins): 6.9 min on 2 vCPUs (AMD EPYC).", "Together these used 40 vCPU-minutes."]}}